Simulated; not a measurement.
{"formula": "KYCrCl6", "space_group": "C2/c", "property": "magnetic ordering temperature, exchange couplings and magnons", "method": {"name": "r²SCAN+U+rVV10 (U = 1 eV on Cr) fit to collinear orders' energies, with a classical Monte Carlo", "program": "The DFT code and UppASD 6.0.2", "known_error": "On oxides and fluorides with a U it was mostly too low, and came within a quarter of the measured ordering temperature for 7 of 9 in our first test but only 1 of 11 in a second, where it gave 0.1 to 2 times the measured one, and it was far too high for a ferromagnetic iodide."}, "notes": ["These values belong to the calculated collinear order, which may well not be the real one, and another order would have others.", "The couplings are from the energies of collinear orders, with the relaxed crystal held. 13 runs were made, in cells of up to 36 atoms. The k-meshes have 12 to 24 points.", "The Curie–Weiss temperature is much rougher than an ordering temperature, and can have the wrong sign where couplings compete.", "A coupling's neighbours are the number of such pairs that an atom of its first site has, on average.", "With the same couplings, quantum spins S would have mean-field and Curie–Weiss temperatures (S + 1)/S times as large as these classical ones.", "With a U the couplings and magnons may still be too strong. Classical spins order too low, which can hide that in the temperature.", "The remaining notes are on the crystal's structure and ground state.", "In our tests on five chlorides and bromides, the gap in r²SCAN with a U was up to 1.5 eV too narrow.", "r²SCAN+U+rVV10 can choose the wrong magnetic order, or give one to a crystal that really has none.", "With a U, an order of the d orbitals can distort a crystal far more than it really does."], "caution": "The crystal's structure or ground state is in some doubt; see the notes after the results.", "structure": {"cell": {"a": 6.854, "b": 11.263, "c": 13.393, "beta": 92.72}, "sites": [["K", "4a", 0, 0, 0], ["Y", "4e", 0, 0.3332, 0.25], ["Cr", "4e", 0, 0.6728, 0.25], ["Cl", "8f", 0.1287, 0.4816, 0.8595], ["Cl", "8f", 0.1742, 0.1785, 0.8515], ["Cl", "8f", 0.1844, 0.1888, 0.3701]], "relaxed_in": "r²SCAN+U+rVV10 (U = 1 eV on Cr)", "starting_structure": "a calculated one from the Alexandria database"}, "values": {"curie_temperature_K": null, "mean_field_temperature_K": null, "curie_weiss_temperature_K": 1.0, "model_keeps_the_order": null, "magnon_bandwidth_meV": null, "mean_spins_with_what_they_induce_μB": {"Cr": 4.0}, "chief_couplings": [{"pair": "Cr–Cr", "distance_Å": 6.59, "neighbours": 4, "J_meV": 0.1}, {"pair": "Cr–Cr", "distance_Å": 6.85, "neighbours": 2, "J_meV": -0.06}, {"pair": "Cr–Cr", "distance_Å": 7.75, "neighbours": 2, "J_meV": 0.01}, {"pair": "Cr–Cr", "distance_Å": 7.86, "neighbours": 2, "J_meV": 0.0}]}, "ground_state": {"method": "r²SCAN+U+rVV10", "program": "dft", "energy_above_hull_meV_per_atom": 33, "magnetic_order": "ferromagnetic", "kind_of_order_is_decided_in_this_method": false}, "notes_on_the_results": {"notes": ["They are fitted to E = −Σ J e·e over pairs of unit vectors, so a positive J favours parallel spins. There are 5 couplings, out to 7.9 Å, which take in those of longer bonds. Of the couplings, 1 is too small to tell from none, and taken as none. The fit misses the energies by 0.00 meV per spin, where those energies span 0.39 meV per spin.", "All of one atom's couplings add up to: Cr +0.27 meV.", "Cooled in UppASD, the model ends in a spiral with a period of about 28 Å, under 0.01 meV per spin below this order. That gain is 3.2% of the cooled state's energy. In that state the Cr–Cr pairs at 6.59 Å that are parallel in this order have a mean cosine of +0.81, and the Cr–Cr pairs at 6.85 Å that are parallel in this order have a mean cosine of +0.31. The gain is under twice what the fit misses its own energies by, so it doesn't show which state is really lower.", "In a classical Monte Carlo (UppASD) the cooled state orders at 0.35 K, against 1.1 K in mean field. Since that state isn't the collinear order that was calculated, neither of its temperatures is given as a value.", "The remaining notes are on the crystal's structure and ground state.", "The crystal's relaxation began in space group P-31c with 18 atoms in the primitive cell, and didn't keep that symmetry.", "The magnetic order is undecided, since the lowest states are too close to rank with confidence."]}, "run_times": {"this_property": ["r²SCAN+U+rVV10 single point, 13 runs (spin-polarised): from 5 s (18 atoms, 24 k-points) to 35 s (36 atoms, 12 k-points) on 16 vCPUs, summing to 3.0 min.", "UppASD, classical Heisenberg Monte Carlo temperature scan with the model's ground state (2 spins and 10 couplings per cell, supercells of some thousands of spins): 63 s on 16 vCPUs (AMD EPYC).", "Together these used 66 vCPU-minutes."]}}